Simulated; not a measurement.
{"material": "amorphous Al₀.₉Nb₀.₁O₁.₆ on monolayer MoS₂", "family": "amorphous insulators on monolayer channels", "design": {"channel": "MoS2", "host": "Al", "guest": "Nb", "share": 0.1, "nitrogen": 0}, "what": "band alignment of amorphous Al₀.₉Nb₀.₁O₁.₆ and monolayer MoS₂, as the mean of 10 stacks", "method": "A stack is periodic, with one perfect trigonal prismatic sheet of 12 formula units between the two faces of a film of the insulator. The film was melted and quenched alone by the learned potential PET-MAD, with every mass set to 25 u, and four hydrogens on each face, which extra anions balance (two H₂O in an oxide). Restraints kept it within 21 Å, the anions apart, and each hydrogen on an anion near its face. That potential, with D3's dispersion, laid the sheet on the film and set the stack's height. Then r²SCAN+rVV10 relaxed its atoms for up to about eight steps at Γ, and r²SCAN at one other k-point lined up the sheet and the film's middle by the potentials at their atoms. The insulator's edges are medians over 6 cells of the glass alone, which PET-MAD quenched and r²SCAN relaxed. They are from PBE0 with 1/ε∞ of exact exchange, in one snapshot of PET-MAD's zero-point and 300 K vibrations. The sheet is cut from the 2H crystal, as r²SCAN+rVV10 relaxes that. Its edges are the free sheet's in HSE06, each moved as spin–orbit coupling moves r²SCAN's. The code is our DFT code, but for the crystal, the spin–orbit shifts and the glass's ε∞, which are VASP's. VASP is version 6.6.1, in our patched build r9 for the channel, and our patched build r10 for the permittivity. Stacks and cells of the glass are tested by their structures, with limits of our own, and those that fail are left out of the means. A stack fails if its film flew apart in the melt, if its film is polarised, if it holds a molecule of N₂, or if it partly crystallised. A cell of the glass fails for either of the last two reasons, and also counts as partly crystallised if neighbouring cations' bond-order vectors q₆ overlap by over 0.5 on average. One with a bond between two anions is also run in r²SCAN on 2×2×2 k-points, and fails unless it has a gap of at least 0.5 eV there. Any that fail several tests are counted under only one. The method's own check against measurements was made without these tests. A film counts as polarised if its ions' formal charges, such as −2 for O, add up to a dipole of over 15 e Å, or if its potential varies by over 1 eV with depth. That potential is r²SCAN's at the atoms, less the bulk glass's, averaged over each of six layers 3 Å deep, and without the part that the two surfaces share in the median of this design's films. In 1 of the 6 cells of the glass that count, the conduction edge passes over a different number of empty levels in the snapshot than at rest, so its shift with the vibrations is partly a change of level. PET-MAD gives forces in two ways, as the gradient of its energy and by a quicker direct prediction, which needn't agree with it. The glass alone was quenched with the gradient. The stacks, and the glasses in the method's own check against measurements, were quenched with the direct forces. The optical permittivity is from r²SCAN in VASP.", "check_against_measurements": {"summary": "This method failed its check, against 20 barriers for holes by photoemission on MoS₂ and WS₂ of one or more layers. A change of insulator was 1.31 eV off (root mean square), where 0.5 was allowed and predicting no change gives 1.28. The values were 1.0 eV off, and the worst, one each of TiO₂ and ZnO, 2.5 eV. Three changes of channel on silica were 0.95 eV off, against 0.57. Six conduction edges by internal photoemission were from 0.4 eV too low to 1.4 eV too high. These figures are from before hydrogen was tethered to the anions in the melt. The channel's gap, which the barrier for electrons subtracts, is unchecked, as are the density, the permittivity and the bonds.", "properties": {}}, "caveats": ["A stack has a gap if r²SCAN gives it over 0.3 eV at its one k-point. The others are averaged in, and the mean is unsound if they are the majority.", "By our own rule, a cell is partly crystallised if its cations' strongest Bragg peak is over half a perfect crystal's. Glassy ones have 0.15 to 0.4 of it, and some lie between.", "The hybrid's gaps of these glasses can miss those of real films by about 2 eV either way. Silica's is 9.9 eV against a measured 8.9 (Afanas'ev and Stesmans, 2000).", "The quick quench leaves defects in some films, such as molecules of water, or silicon with under four anions."], "caution": "Some of these results are doubtful; see the notes after them.", "against_photoemission": "This very pair wasn't compared. In the check's Al₂O₃ on monolayer MoS₂, the insulator's conduction edge over the channel's valence edge is 0.31 eV above one group's measured value, and the barrier for holes is 0.61 eV below one group's measured value. In the check's Al₂O₃ on multilayer MoS₂, the barrier for holes is within 0.1 eV of the median of 2 series of measurements (whose values span 0.0 eV). This design may miss by another amount.", "percent_of_stacks_with_a_gap": 100.0, "channel_gap_ev": 2.088, "values": {"electron_barrier_ev": 2.066, "hole_barrier_ev": 2.898, "insulator_gap_ev": 7.052, "density_g_cm3": 3.175, "optical_permittivity": 2.882}, "standard_errors_of_sampling": {"electron_barrier_ev": 0.136, "hole_barrier_ev": 0.119, "insulator_gap_ev": 0.135, "density_g_cm3": 0.031, "optical_permittivity": 0.028}, "standard_deviation_between_stacks_ev": 0.29, "with_the_glass_edges_from": {"r2scan": {"electron_barrier_ev": 1.125, "hole_barrier_ev": 1.114}, "hse06": {"electron_barrier_ev": 1.458, "hole_barrier_ev": 1.935}, "dielectric_dependent_pbe0_at_rest": {"electron_barrier_ev": 2.153, "hole_barrier_ev": 2.969}}, "tests_of_the_structures": {"stacks": {"calculated": 16, "passed": 10, "polarised": 6}, "cells_of_the_glass": {"calculated": 6, "passed": 6}}, "estimate_for_four_sheets": {"how": "No such stack was calculated. Four free sheets' edges are placed by the potentials at their outermost sheet's atoms, in the monolayer's line-up. They are from a 6×6 k-mesh, which can widen the gap by about 0.1 eV.", "electron_barrier_ev": 2.074, "hole_barrier_ev": 3.438, "channel_gap_ev": 1.541}, "definitions": "The barrier for holes is the channel's valence edge less the insulator's, and that for electrons is the insulator's conduction edge less the channel's. By our own rule, the glass's valence edge passes over one filled level for every 20 anions, which in oxides usually puts it 0.2 to 0.7 eV under the highest, and with nitrogen can put it further. Its conduction edge passes over up to as many empty levels that are spread over fewer than ten atoms.", "notes_on_the_results": {"caveats": ["The barriers rest on the dipoles of the film's faces, which the potential and the assumed amount of hydrogen set, and the standard errors leave that out. The potential feels no long-range field, and nothing keeps a film unpolarised. So a stack's barriers are for the film's middle, between faces whose own can differ by up to 1 eV in the stacks that count. An insulator that is grown on a sheet may meet it quite differently, and its screening of the sheet's gap isn't included."]}, "run_times": ["r²SCAN and HSE06 on the channel in our DFT code, 2 runs (3 to 12 atoms): 8 to 30 s each on 16 vCPUs (AMD EPYC, Intel Xeon).", "melt and quench of the film with PET-MAD, 16 runs (142 atoms): 1,192 to 1,710 s each on 4 vCPUs (Intel Xeon).", "relaxation of the sheet on the film with PET-MAD and D3, 16 runs (178 atoms): 500 to 867 s each on 4 vCPUs (AMD EPYC).", "r²SCAN+rVV10 relaxation of the stack in our DFT code, 16 runs (178 atoms): 46 to 135 s each on 16 vCPUs (AMD EPYC, Intel Xeon).", "melt, quench and vibrations of the glass with PET-MAD, on its energy's gradient, 6 runs (120 atoms): 4,209 to 6,207 s each on 4 vCPUs (AMD EPYC).", "r²SCAN relaxation of the glass in our DFT code, 6 runs (120 atoms): 85 to 287 s each on 16 vCPUs (AMD EPYC, Intel Xeon).", "levels of the glass in our DFT code, once with HSE06 and twice with dielectric-dependent PBE0, 6 runs (120 atoms): 135 to 245 s each on 16 vCPUs (AMD EPYC)."]}